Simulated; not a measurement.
{"formula": "TiRhIrZn", "space_group": "F-43m", "property": "surface energy and work function", "of": {"face": "(1 0 0)", "termination": "half a plane of TiZn, with RhIr at 1.52 Å beneath it as cut"}, "method": {"name": "r²SCAN on a slab", "program": "dft", "known_error": "In our r²SCAN tests, work functions were 0.2 eV too low on average and up to 0.7 (37 faces of 16 crystals), and five elements' mean surface energies within 21% of measurement; compounds' are untested."}, "notes": ["The surface stress is rough: in our test on one face of a metal, it went from 0.8 to 1.9 N/m with the mesh and the thickness.", "The cut leaves half of one plane on each side, and a face that ends in a whole plane can have very different values.", "The cut breaks 21.8 Ti–Zn (3.03 Å), 10.9 Ir–Zn (2.63 Å), 10.9 Rh–Ir (3.03 Å), 10.9 Rh–Zn (2.63 Å), 10.9 Ti–Ir (2.63 Å) and 10.9 Ti–Rh (2.63 Å) bonds per nm², for the two new faces together.", "The slab is bare and stoichiometric. A learned potential (PET-OMat) chose its cut and starting positions, from which r²SCAN relaxed it. A reconstruction may have been missed, and no other thickness was tried.", "The values leave out spin–orbit coupling."], "structure": {"cell": {"a": 6.064}, "sites": [["Ti", "4a", 0, 0, 0], ["Rh", "4c", 0.25, 0.25, 0.25], ["Ir", "4d", 0.75, 0.75, 0.75], ["Zn", "4b", 0.5, 0.5, 0.5]], "relaxed_in": "r²SCAN", "starting_structure": "a calculated one from the Open Quantum Materials Database", "slab": {"atoms": 40, "thickness_A": 15.2, "surface_cell": {"a": 6.06, "b": 6.06, "gamma": 90.0}}}, "values": {"surface_energy_J_per_m2": 2.83, "work_function_eV": 3.88, "tensile_surface_stress_averaged_over_directions_N_per_m": 4.3, "outer_atoms_move_out_from_slab_middle_A": {"Ti": -0.29, "Zn": -0.03}}, "ground_state": {"method": "r²SCAN", "program": "dft", "energy_above_hull_meV_per_atom": 0, "magnetic_order": "none"}, "notes_on_the_results": {"notes": ["Another cut of this face gives 2.84 J/m², as the mean of its two sides.", "Another cut of this face gives 2.72 J/m²."]}, "run_times": {"this_property": ["The learned potential PET-OMat, first guess at the structure, which DFT may not use (4 atoms): 9 s on 4 vCPUs (AMD EPYC).", "The learned potential PET-OMat, screening and relaxations of candidate slabs, 3 runs (at most 112 atoms): from 21 s (1 face) to 62 s (8 faces) on 16 vCPUs, summing to 1.9 min.", "r²SCAN relaxation in a fixed cell, 6 runs (cell with vacuum): from 25 s (16 atoms, 81 k-points, 5 steps) to 62 s (40 atoms, 36 k-points, 4 steps) on 16 vCPUs, summing to 4.8 min.", "r²SCAN single point, 6 runs: from 29 s (8 atoms, 1,976 k-points) to 75 s (32 atoms, 104 k-points, cell with vacuum) on 16 vCPUs, summing to 4.7 min.", "r²SCAN single point, 5 runs: from 53 s (16 atoms, 169 k-points, cell with vacuum) to 2.4 min (4 atoms, 3,627 k-points) on 4 vCPUs (Intel Xeon), summing to 7.8 min.", "Together these used 3.6 vCPU-hours.", "These runs were for 6 cuts of its faces together."]}}